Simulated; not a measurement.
{"material": "BiITe on MoSe₂", "family": "stacked monolayers of unlike semiconductors", "design": {"first": "MoSe2", "second": "BiITe"}, "what": "The band offsets of one monolayer on another. The barrier for an electron is the second sheet's conduction edge less the first's, and for a hole the first's valence edge less the second's. Where a sheet's two faces are of different elements, the one named last faces the other sheet. A polar sheet's free structure may be given either way up. No sheet's stability was tested. Structures are Cartesian, in Å.", "method": "The programs are VASP 6.6.1 (our patched build r9) and our DFT code, both without spin polarisation. Each free sheet is relaxed in r²SCAN+rVV10 in VASP, within its structure type, after a rough relaxation in PBEsol. Its band edges against the vacuum are from HSE06 in VASP, plus a shift by spin–orbit coupling. Its r²SCAN edges, which are given for comparison, are also VASP's, without the coupling. For MoSe₂, the spin–orbit shift is from r²SCAN in VASP. For BiITe, the spin–orbit shift is the difference between HSE06's bands with and without the coupling, in our DFT code. That sheet's bands are then interpolated onto a finer k-mesh, with the help of r²SCAN's bands with the coupling, also from our DFT code. The rise in the vacuum level across BiITe is from HSE06 in VASP, plus what the coupling adds to it in our DFT code's HSE06. A slightly strained common cell gives the spacing, the binding and the dipole that joining makes, which is added to the offsets. The stack is relaxed in r²SCAN+rVV10 in VASP, with no dipole correction. Its binding and dipole are from single points in r²SCAN+rVV10 in our DFT code, with a dipole correction and without spin–orbit coupling. The common cell stands for a twisted or incommensurate stack, on which the spacing and binding depend. The sheets' mixing of states and screening of each other are left out, as are excitons, and an alloy is one ordered cell. The check against measurements used only VASP, with spin–orbit shifts from r²SCAN, so the steps in our DFT code are untested against measurement.", "check_against_measurements": {"summary": "No barrier for electrons was scored against a measurement in this family. Five between dichalcogenides of Mo, W or Pt were missed by 0.07 eV on average (Baranowski 2017, Li 2021, Catanzaro 2023, Zhao 2024, Zhang 2025). The one that was found for another sheet, from MoS₂ into BN, is converted from two measurements for holes that disagree (Xing 2020, Huberich 2026), and the calculation is 1.3 eV under their mean. The barrier for holes failed its check, mostly through doubtful measurements that it missed by up to 2.8 eV, as from WSe₂ into SnS₂ (Zribi 2019). It was 0.4 to 0.5 eV too small into BN from three dichalcogenides (Ulstrup 2019, Sushko 2020, Magorrian 2022), and 0.4 too large from MoSe₂ into PbI₂ (Xiao 2020). From WS₂ into GaS it is 0.97 eV, against 0.58 for stoichiometric GaS and 0.92 for a sulphur-poor film (Lu 2021). The least change below is a guess from those misses. No binding energy was checked.", "properties": {"barrier for electrons": {"bar": "unchecked", "least_change_taken_as_resolved": "0.6 eV"}}, "failed": {"barrier for holes": "an error in a change of 1.12 eV, against a bar of 0.35 and 1.07 for predicting no change, mostly through three doubtful measurements among nine"}}, "caution": "Some of these results are doubtful; see the notes after them.", "first": {"name": "MoSe2", "formula": "MoSe2", "structure_type": "trigonal prisms, like MoS₂", "edges_against_the_facing_vacuum_eV": {"r2SCAN": {"valence": -5.551, "conduction": -3.987}, "HSE06": {"valence": -5.744, "conduction": -3.84}, "HSE06_with_spin_orbit_shift": {"valence": -5.643, "conduction": -3.849}}, "edges_in_this_cell's_zone": ["K", "K"], "gap_eV": 1.795, "least_direct_gap_eV": 1.795, "vacuum_rise_from_far_to_facing_side_eV": 0.0, "before_relaxing": {"symbols": ["Se", "Mo", "Se"], "cell": [[3.3536, 0.0, 0.0], [-1.6768, 2.904303, 0.0], [0.0, 0.0, 17.349461]], "positions": [[-0.0, 1.936202, 7.0], [0.0, 0.0, 8.674731], [-0.0, 1.936202, 10.349461]]}, "relaxed": {"symbols": ["Se", "Mo", "Se"], "cell": [[3.307754, 0.0, 0.0], [-1.653877, 2.864599, 0.0], [0.0, 0.0, 17.318361]], "positions": [[-0.0, 1.909733, 7.0], [-0.0, 0.0, 8.65918], [-0.0, 1.909733, 10.318361]]}}, "second": {"name": "BiITe", "formula": "BiTeI", "structure_type": "octahedra, like CdI₂", "edges_against_the_facing_vacuum_eV": {"r2SCAN": {"valence": -5.803, "conduction": -3.918}, "HSE06": {"valence": -5.993, "conduction": -3.869}, "HSE06_with_spin_orbit_shift": {"valence": -5.725, "conduction": -4.751}}, "edges_in_this_cell's_zone": ["0.24 Å⁻¹ from Γ", "0.07 Å⁻¹ from Γ"], "gap_eV": 0.974, "least_direct_gap_eV": 1.144, "vacuum_rise_from_far_to_facing_side_eV": -0.572, "before_relaxing": {"symbols": ["I", "Bi", "Te"], "cell": [[4.3043, 0.0, 0.0], [-2.15215, 3.727633, 0.0], [0.0, 0.0, 17.378938]], "positions": [[0.0, 2.485089, 7.0], [0.0, 0.0, 8.698362], [2.15215, 1.242544, 10.378938]]}, "relaxed": {"symbols": ["I", "Bi", "Te"], "cell": [[4.355657, 0.0, 0.0], [-2.177829, 3.77211, 0.0], [0.0, 0.0, 17.788384]], "positions": [[-0.0, 2.51474, 7.0], [-0.0, 0.0, 9.077752], [2.177829, 1.25737, 10.788384]]}}, "alignment": "type II, with electrons in BiITe and holes in MoSe₂, 0.87 eV apart", "barriers_from_first_into_second_eV": {"electron": -0.926, "hole": 0.105}, "stack": {"principal_strains": [[-0.0023, -0.0023], [0.0023, 0.0023]], "spacing_A": 3.608, "rigid_binding_meV_per_A2": 14.06, "rise_of_second_sheet_by_the_dipole_eV": -0.023, "before_relaxing": {"symbols": ["Se", "Mo", "Se", "Se", "Mo", "Se", "Se", "Mo", "Se", "Se", "Mo", "Se", "Se", "Mo", "Se", "Se", "Mo", "Se", "Se", "Mo", "Se", "I", "Bi", "Te", "I", "Bi", "Te", "I", "Bi", "Te", "I", "Bi", "Te"], "cell": [[8.731428, 0.0, 0.0], [4.365714, 7.561638, 0.0], [0.0, 0.0, 24.535745]], "positions": [[8.731428, 5.041092, 7.0], [7.484081, 6.481404, 8.65918], [8.731428, 5.041092, 10.318361], [3.118367, 3.960858, 7.0], [10.602448, 5.40117, 8.65918], [3.118367, 3.960858, 10.318361], [6.236734, 2.880624, 7.0], [4.989387, 4.320936, 8.65918], [6.236734, 2.880624, 10.318361], [9.355102, 1.80039, 7.0], [8.107754, 3.240702, 8.65918], [9.355102, 1.80039, 10.318361], [3.742041, 0.720156, 7.0], [2.494694, 2.160468, 8.65918], [3.742041, 0.720156, 10.318361], [11.226122, 7.20156, 7.0], [5.613061, 1.080234, 8.65918], [11.226122, 7.20156, 10.318361], [5.613061, 6.121326, 7.0], [0.0, 0.0, 8.65918], [5.613061, 6.121326, 10.318361], [4.675714, 2.690546, 17.535745], [2.492857, 3.950819, 15.457993], [2.492857, 1.430272, 13.747361], [9.041428, 2.690546, 17.535745], [6.858571, 3.950819, 15.457993], [6.858571, 1.430272, 13.747361], [6.858571, 6.471365, 17.535745], [0.31, 0.17, 15.457993], [4.675714, 5.211091, 13.747361], [11.224285, 6.471365, 17.535745], [4.675714, 0.17, 15.457993], [9.041428, 5.211091, 13.747361]]}, "relaxed": {"symbols": ["Se", "Mo", "Se", "Se", "Mo", "Se", "Se", "Mo", "Se", "Se", "Mo", "Se", "Se", "Mo", "Se", "Se", "Mo", "Se", "Se", "Mo", "Se", "I", "Bi", "Te", "I", "Bi", "Te", "I", "Bi", "Te", "I", "Bi", "Te"], "cell": [[8.731428, 0.0, 0.0], [4.365714, 7.561638, 0.0], [0.0, 0.0, 24.721875]], "positions": [[8.731725, 5.040578, 7.0], [7.484252, 6.482902, 8.659781], [8.728443, 5.039533, 10.311025], [3.118413, 3.960076, 7.00435], [10.603508, 5.40026, 8.663733], [3.11616, 3.95951, 10.334199], [6.23573, 2.880897, 7.003464], [4.988367, 4.322262, 8.667238], [6.235219, 2.885181, 10.330055], [9.355726, 1.799868, 7.003678], [8.106243, 3.238671, 8.662098], [9.353316, 1.801359, 10.332198], [3.742836, 0.721331, 7.003276], [2.494652, 2.159853, 8.668772], [3.746616, 0.717423, 10.32855], [11.226272, 7.201573, 7.0036], [5.614691, 1.080315, 8.667105], [11.225613, 7.198112, 10.331631], [5.612298, 6.121478, 7.002621], [-0.000347, 0.000566, 8.666863], [5.617409, 6.124768, 10.326035], [4.676716, 2.6911, 17.721875], [2.493935, 3.95132, 15.647741], [2.490973, 1.4318, 13.93316], [9.040246, 2.68931, 17.721614], [6.857913, 3.949717, 15.646887], [6.859745, 1.429929, 13.932458], [6.858942, 6.472024, 17.721314], [0.309714, 0.171064, 15.644869], [4.672177, 5.207332, 13.934129], [11.224672, 6.471727, 17.721741], [4.675817, 0.170067, 15.647015], [9.044853, 5.213206, 13.944833]]}}, "notes_on_the_results": {"warnings": ["One barrier is too near zero for this method to settle the type of alignment."]}, "run_times": ["HSE06 bands of a free sheet in our DFT code, on 12×12 k-points (3 atoms): 35 s on 16 vCPUs (Intel Xeon).", "HSE06 bands of a free sheet with spin–orbit coupling in our DFT code, on 12×12 k-points (3 atoms): 598 s on 16 vCPUs (Intel Xeon).", "r²SCAN bands of a free sheet with spin–orbit coupling in our DFT code, on 24×24 k-points (3 atoms): 79 s on 16 vCPUs (Intel Xeon).", "single point in r²SCAN+rVV10, in our DFT code, 3 runs (12 to 33 atoms): 18 to 32 s each on 8 vCPUs (AMD EPYC, Intel Xeon)."]}